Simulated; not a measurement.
{"formula": "RbK2RhH6", "space_group": "Fm-3m", "property": "spin–orbit splittings at the band edges", "method": {"name": "r²SCAN with spin–orbit coupling", "program": "dft", "known_error": "In our tests on 11 semiconductors with no atom heavier than tellurium, r²SCAN's split-off energies were typically 5% under the measured ones (in Carrier and Wei, arXiv:cond-mat/0403409), while its gaps are usually too narrow, and its spin splittings have had only one test against measurement (Sakano et al., arXiv:1205.3005)."}, "notes": ["The bands, and so the gap, were made self-consistent with spin–orbit coupling, with no atom moved.", "The crystal has an inversion, which with time reversal keeps every level twofold, so no band's spins are split.", "The remaining notes are on the crystal's structure and ground state.", "The gap in r²SCAN is typically 20 to 30% too narrow, by our tests."], "values": {"r²SCAN_gap_without_the_coupling_eV": 3.58, "r²SCAN_gap_with_the_coupling_eV": 3.47, "valence_top_at": "W", "conduction_bottom_at": "X", "valence_split_off_energy_eV": 0.21, "valence_spin_splitting_meV": 0, "valence_spin_splitting_coefficient_α_eV_Å": 0, "conduction_spin_splitting_meV": 0, "conduction_spin_splitting_coefficient_α_eV_Å": 0}, "structure": {"cell": {"a": 8.511}, "sites": [["Rb", "4a", 0, 0, 0], ["K", "8c", 0.25, 0.25, 0.25], ["Rh", "4b", 0.5, 0.5, 0.5], ["H", "24e", 0.3055, 0, 0]], "relaxed_in": "r²SCAN", "starting_structure": "a calculated one from the Alexandria database"}, "ground_state": {"method": "r²SCAN", "program": "dft", "energy_above_hull_meV_per_atom": 18, "magnetic_order": "none"}, "notes_on_the_results": {"notes": ["Without the coupling, the valence edge at W has three levels within 51 meV. With it, the second pair of levels there lies 207 meV lower than the first, and the third 231 meV lower. That fits one threefold level which the crystal field has split, with a split-off energy of 215 meV, though the levels' orbitals weren't examined. The coupling has the reverse of its sign in p orbitals, so papers often give this energy a minus sign.", "Without the coupling, the conduction edge isn't a threefold level that lies clear of the other bands, so it gets no split-off energy."]}, "run_times": {"this_property": ["r²SCAN+SOC single point with band energies (10 atoms, 4×4×4 k-mesh, with a search for the band edges over many further k-points): 9 s on 16 vCPUs (Intel Xeon)."]}}